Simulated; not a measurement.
{"formula": "Zr6Fe2Al", "space_group": "Immm", "property": "magnetic ground state among collinear orders", "method": {"name": "r²SCAN", "program": "dft", "known_error": "On metals of V to Ni other than oxides and halides in our tests, it told rightly whether a magnet has a net moment or is an antiferromagnet in 82 of 96, made strong magnets' net moments 14% too large on average, and gave moments to 13 of 22 that have no magnetic order. Its competing phases and elements may have used any of our builds. Put on one zero, their energies agreed within 0.13 meV per atom in nine of ten, but about one magnetic run in fifty ended in another state."}, "notes": ["The moments are spins alone, and a site's is that within a sphere whose radius is about 0.4 of its atom's shortest bond.", "A label such as Zr2 counts that element's sites, in the structure's order.", "r²SCAN puts the magnetic metals Cr, Fe and Co too low in energy beside many of their compounds, so one that has been made can seem unstable, most of all where that element is among its competing phases.", "Plain r²SCAN's moments in the antiferromagnetic metals that we tested were about right where the measured ones are large, but 1 to 2 μB too high where those are about 2 μB or less. Plain r²SCAN also gives moments, small or large, to many metals that have no magnetic order."], "caution": "Some of these results are doubtful; see the notes after them.", "structure": {"cell": {"a": 8.478, "b": 8.596, "c": 9.915}, "sites": [["Zr", "8l", 0, 0.3031, 0.239], ["Zr", "8m", 0.1897, 0, 0.1753], ["Zr", "8n", 0.2918, 0.3066, 0], ["Fe", "4g", 0, 0.1718, 0], ["Fe", "4i", 0, 0, 0.382], ["Al", "2b", 0, 0.5, 0.5], ["Al", "2d", 0.5, 0, 0.5]], "relaxed_in": "r²SCAN", "starting_structure": "a calculated one from the Alexandria database"}, "values": {"magnetic_order": "antiferromagnetic", "kind_of_order_is_decided_in_this_method": false, "net_moment_μB_per_formula_unit": 0.0, "site_moments_μB": {"Zr2": [0.04, -0.04], "Zr3": [0.27, -0.27], "Fe1": [1.92, -1.92], "Fe2": [1.9, -1.9]}, "list_of_orders": [{"order": "spins opposed in none of the Fe2–Fe2 pairs at 2.35 Å, none of the Fe1–Fe1 pairs at 2.94 Å, all of the Fe1–Fe2 pairs at 4.03 Å and all at 5.24 Å", "energy_meV_per_magnetic_atom": 0}, {"order": "the ground state's order (spins opposed in none of the Fe2–Fe2 pairs at 2.35 Å, none of the Fe1–Fe1 pairs at 2.94 Å, all of the Fe1–Fe2 pairs at 4.03 Å and none at 5.24 Å)", "energy_meV_per_magnetic_atom": 6.6}, {"order": "spins opposed in none of the Fe2–Fe2 pairs at 2.35 Å, none of the Fe1–Fe1 pairs at 2.94 Å, all of the Fe1–Fe2 pairs at 4.03 Å and half at 5.24 Å", "energy_meV_per_magnetic_atom": 11.2}, {"order": "spins opposed in all of the Fe2–Fe2 pairs at 2.35 Å, none of the Fe1–Fe1 pairs at 2.94 Å, all of the Fe1–Fe2 pairs at 4.03 Å and half at 5.24 Å", "energy_meV_per_magnetic_atom": 56}]}, "ground_state": {"method": "r²SCAN", "program": "dft", "energy_above_hull_meV_per_atom": 136}, "notes_on_the_results": {"notes": ["By their coarse meshes of k-points, the list's energies can be several meV off.", "The magnetic order is undecided, since the lowest states are too close to rank with confidence. One of them has a net moment of 0.5 μB per formula unit, and the values are for another. Spins are parallel out to 2.95 Å, and opposed in all of the Fe1–Fe2 pairs at 4.06 Å and in none at 5.23 Å. The spins form (001) layers 1.2 to 2.6 Å apart, three up and three down.", "This is the lowest state found from 24 collinear starts. The list's distances and energies, per Fe, are from rougher runs with fewer k-points, on the structure relaxed from parallel spins. With the two compared states relaxed and with the full k-points, this state lies 3.8 meV per Fe below the state that parallel spins led to. The order that is lowest in the list ends 3.8 meV per Fe above this one. Some spins of a parallel start turned over by themselves, so there is no relaxed parallel state to compare with. The list leaves out further states, from +12.2 up.", "This order ends lower than in the list, after a relaxation that shifts atoms by up to 0.06 Å."]}}